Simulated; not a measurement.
{"formula": "PtSnTe", "space_group": "P2_13", "property": "surface energy and band edges", "of": {"face": "(2 1 0)", "termination": "Sn, with Pt at 0.38 Å beneath it as cut"}, "method": {"name": "r²SCAN on a slab, with HSE06 for the band edges that are marked so", "program": "dft", "known_error": "In our tests on ten faces, ionisation energies were on average 0.4 eV off in HSE06 and 0.8 in r²SCAN, and up to 1.1 and 1.7 too low (MgO), and seven faces' affinities 0.3 and 0.4 eV off on average, and up to 0.9 and 1.2; the surface energy is untested."}, "notes": ["The band edges given are the crystal's own.", "The surface stress is rough: in our test on one face of a metal, it went from 0.8 to 1.9 N/m with the mesh and the thickness.", "The cut breaks 6.3 Pt–Te (2.73 Å), 4.2 Pt–Sn (2.69 Å) and 2.1 Sn–Te (2.87 Å) bonds per nm², for the two new faces together.", "The slab is bare and stoichiometric. A learned potential (PET-OMat) chose its cut and starting positions, from which r²SCAN relaxed it, with its middle held. A reconstruction may have been missed.", "The values leave out spin–orbit coupling."], "caution": "Some of these results are doubtful; see the notes after them.", "structure": {"cell": {"a": 6.544}, "sites": [["Pt", "4a", 0.2533, 0.2533, 0.2533], ["Sn", "4a", 0.8761, 0.8761, 0.8761], ["Te", "4a", 0.6231, 0.6231, 0.6231]], "relaxed_in": "r²SCAN", "starting_structure": "a calculated one from the Materials Project", "slab": {"atoms": 72, "thickness_A": 17.6, "surface_cell": {"a": 6.54, "b": 14.63, "gamma": 90.0}}}, "values": {"surface_energy_J_per_m2": 0.9, "ionisation_energy_eV": 4.67, "electron_affinity_eV": 4.5, "ionisation_energy_hse06_eV": 4.73, "electron_affinity_hse06_eV": 4.48, "work_function_eV": 4.47, "gap_at_face_eV": 0.0, "tensile_surface_stress_averaged_over_directions_N_per_m": -0.1, "outer_atoms_move_out_from_slab_middle_A": {"Sn": {"least": -0.62, "greatest": 0.05}}}, "ground_state": {"method": "r²SCAN", "program": "dft", "energy_above_hull_meV_per_atom": 14, "magnetic_order": "none"}, "notes_on_the_results": {"notes": ["The face has states of its own at the Fermi level. Moments or a larger reconstruction could open a gap and lower the energy.", "HSE06 was run on a mesh that is coarse for a slab with no gap, so its band edges are less sure.", "Another cut of this face gives 1.02 J/m².", "The remaining notes are on the crystal's structure and ground state.", "The crystal lies 14 meV per atom above another structure of this formula, one built by analogy in space group Pbca.", "Without spin–orbit coupling, a narrow gap in r²SCAN of a compound of Sb, Te, Hg or Tl can be too wide as well as too narrow."]}, "run_times": {"this_property": ["The learned potential PET-OMat, first guess at the structure, which DFT may not use (12 atoms): 14 s on 4 vCPUs (AMD EPYC).", "The learned potential PET-OMat, screening and relaxations of candidate slabs, 3 runs (at most 128 atoms): from 1.7 min (1 face) to 6.9 min (8 faces) on 16 vCPUs (AMD EPYC), summing to 11 min.", "r²SCAN relaxation in a fixed cell, 2 runs (cell with vacuum): 4 s (24 atoms, 16 k-points, 5 steps) and 6 s (48 atoms, 18 k-points, 4 steps) on one H100 GPU.", "r²SCAN relaxation in a fixed cell, 15 runs (cell with vacuum): from 47 s (36 atoms, 24 k-points, 4 steps) to 8.2 min (60 atoms, 24 k-points, 6 steps) on 16 vCPUs, summing to 39 min.", "r²SCAN single point, 19 runs: from 19 s (36 atoms, 12 k-points, cell with vacuum) to 10 min (60 atoms, 54 k-points, cell with vacuum) on 16 vCPUs, summing to 55 min.", "r²SCAN single point, 5 runs: from 53 s (12 atoms, 160 k-points) to 2.4 min (12 atoms, 828 k-points) on 4 vCPUs (Intel Xeon), summing to 7.6 min.", "r²SCAN single point with band energies, 4 runs (cell with vacuum): from 95 s (60 atoms, 20 k-points, bands at 14 k-points) to 12 min (72 atoms, 36 k-points, bands at 14 k-points) on 16 vCPUs, summing to 24 min.", "r²SCAN single point with band energies, 2 runs (12 atoms, bands at 1 k-point): 16 s (54 k-points) and 19 s (5×5×5 k-mesh) on 4 vCPUs (Intel Xeon).", "HSE06 single point with band energies, 3 runs (12 atoms, 54 k-points): from 34 s (bands at 6 k-points) to 70 s (bands at 4 k-points) on 16 vCPUs, summing to 2.5 min.", "HSE06 single point, 7 runs: from 41 s (12 atoms, 54 k-points) to 20 min (48 atoms, 8 k-points, cell with vacuum) on 16 vCPUs, summing to 38 min.", "Together these used 46 vCPU-hours and 10 s of an H100.", "These runs were for 6 cuts of its faces together."]}}